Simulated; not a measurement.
{"formula": "Cu5PdCl12", "space_group": "P-1", "property": "magnetic ground state among collinear orders", "method": {"name": "r²SCAN+rVV10", "program": "dft", "known_error": "On insulators without a U in our tests, it told rightly whether a magnet has a net moment or is an antiferromagnet in 124 of 135, missed measured ordered moments by 0.4 μB on average, and gave an order to 9 of 22 that really have none. Its competing phases and elements may have used any of our builds. Put on one zero, their energies agreed within 0.13 meV per atom in nine of ten, but about one magnetic run in fifty ended in another state."}, "notes": ["The moments are spins alone, and a site's is that within a sphere whose radius is about 0.4 of its atom's shortest bond.", "A label such as Cu1 counts that element's sites, in the structure's order.", "r²SCAN binds monovalent Cu in halides too weakly against divalent Cu and the metal, by 0.3 to 0.5 eV for each Cu atom in our tests against measurement. So it makes the real CuCl, CuBr and CuI unstable, and halides with less Cu too stable.", "Without a U, the gap in r²SCAN+rVV10 of a compound with moments on an open d shell can be several times too narrow."], "caution": "Some of these results are doubtful; see the notes after them.", "values": {"magnetic_order": "antiferromagnetic", "kind_of_order_is_decided_in_this_method": true, "net_moment_μB_per_formula_unit": 0.0, "site_moments_μB": {"Cu1": [0.56, -0.56], "Cu2": [0.57, -0.57], "Cu3": [0.57, -0.57], "Cl1": [0.16, -0.16], "Cl2": [0.08, -0.08], "Cl3": [0.08, -0.08], "Cl4": [0.16, -0.16], "Cl6": [0.17, -0.17]}, "list_of_orders": [{"order": "the ground state's order (spins opposed in none of the Cu3–Cu3 pairs at 3.25 Å, all of the Cu2–Cu2 pairs at 3.31 Å, all at 3.81 Å, none at 3.83 Å, all of the Cu2–Cu3 pairs at 6.04 Å and none at 6.06 Å)", "energy_meV_per_magnetic_atom": -6.8}, {"order": "spins opposed in none of the Cu3–Cu3 pairs at 3.25 Å, all of the Cu2–Cu2 pairs at 3.31 Å, none at 3.81 Å, all at 3.83 Å, none of the Cu2–Cu3 pairs at 6.04 Å and all at 6.06 Å", "energy_meV_per_magnetic_atom": -6.6}, {"order": "spins opposed in none of the Cu3–Cu3 pairs at 3.25 Å, all of the Cu2–Cu2 pairs at 3.31 Å, none at 3.81 Å, all at 3.83 Å, all of the Cu2–Cu3 pairs at 6.04 Å and none at 6.06 Å", "energy_meV_per_magnetic_atom": -6.3}, {"order": "spins opposed in all of the Cu3–Cu3 pairs at 3.25 Å, all of the Cu2–Cu2 pairs at 3.31 Å, none at 3.81 Å, all at 3.83 Å, half of the Cu2–Cu3 pairs at 6.04 Å and none at 6.06 Å", "energy_meV_per_magnetic_atom": -0.2}, {"order": "parallel spins", "energy_meV_per_magnetic_atom": 0}]}, "structure": {"cell": {"a": 6.036, "b": 6.035, "c": 11.569, "alpha": 80.32, "beta": 86.27, "gamma": 69.64}, "sites": [["Cu", "1a", 0, 0, 0], ["Cu", "2i", 0.3323, 0.3333, 0.0004], ["Cu", "2i", 0.3364, 0.8364, 0.4999], ["Pd", "1g", 0, 0.5, 0.5], ["Cl", "2i", 0.0477, 0.2467, 0.1186], ["Cl", "2i", 0.0584, 0.8218, 0.3796], ["Cl", "2i", 0.2818, 0.5186, 0.6204], ["Cl", "2i", 0.2849, 0.0883, 0.8825], ["Cl", "2i", 0.3809, 0.5807, 0.1176], ["Cl", "2i", 0.4169, 0.1256, 0.3722]], "relaxed_in": "r²SCAN+rVV10", "starting_structure": "a calculated one from the Alexandria database"}, "ground_state": {"method": "r²SCAN+rVV10", "program": "dft", "energy_above_hull_meV_per_atom": 9}, "notes_on_the_results": {"notes": ["By their coarse meshes of k-points, the list's energies can be several meV off.", "Spins are parallel out to 3.24 Å, and opposed in all of the Cu2–Cu2 pairs at 3.31 Å and in half at 3.82 Å. The spins form alternating (010) layers, 0.9 to 1.9 Å apart.", "This is the lowest state found from 45 collinear starts. The list's distances and energies, per Cu, are from rougher runs with fewer k-points, on the structure relaxed from parallel spins. With the two compared states relaxed and with the full k-points, this state lies 7.1 meV per Cu below parallel spins. The list leaves out further states, from −6.1 up.", "By our own fit to the orders' energies, the couplings compete. So a non-collinear order, which this search leaves out, may be lower."]}}